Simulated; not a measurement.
{"formula": "WCrSi4", "space_group": "P4/mmm", "property": "relaxed structure and formation energy", "method": {"name": "r²SCAN", "program": "our DFT code", "known_error": "On alloys and other crystals with few anions or none in our tests, it missed measured formation enthalpies by 0.05 eV per atom and volumes by 1.5% on average. Its competing phases and elements may have used any of our builds. Put on one zero, their energies agreed within 0.13 meV per atom in nine of ten, but about one magnetic run in fifty ended in another state."}, "notes": ["A learned potential took the relaxation's first steps, and DFT finished it. No distortion of lower symmetry was looked for, except any that an order of spins or orbitals brings, so the crystal may be unstable against one.", "The values with spin–orbit coupling rest on a further run, with no atom moved. All the others leave it out. In our tests on six compounds, our DFT code and VASP differed by 0.01 eV per atom on average in the coupling's effect on the formation energy.", "The hull is built from a list of measured and predicted phases of these elements, in the same method. Most of those were relaxed by a learned potential and then loosely by DFT, which in a few left the potential's cell as it was.", "In our tests the cohesive energies of 22 transition metals missed by 0.4 eV per atom on average, and a compound carries its elements' errors in proportion.", "The states at the Fermi level are averaged over about 0.1 eV.", "A label such as Si1 counts that element's sites, in the structure's order.", "The formation energy is relative to bcc W, antiferromagnetic bcc Cr and diamond Si.", "Our list of phases has no other structure of this formula, so none was compared.", "r²SCAN puts the magnetic metals Cr, Fe and Co too low in energy beside many of their compounds, so one that has been made can seem unstable, most of all where that element is among its competing phases. In our tests, the formation energies of CoSb, Co₂P, Zr₂Co, HfCo₂, FeGe, FeSi and Cr₃Si lay about 0.1 to 0.2 eV per atom above measured ones, but those of Pt's alloys with Cr or Fe (CrPt₃, FePt, FePt₃ and Fe₃Pt) lay about as far below."], "values": {"formation_energy_eV_per_atom": -0.268, "energy_above_hull_meV_per_atom": 21, "cohesive_energy_eV_per_atom": 5.29, "band_gap_eV": 0.0, "states_at_fermi_level_per_eV_per_atom": 0.06, "unenhanced_sommerfeld_coefficient_mJ_per_K2_per_mol_of_atoms": 0.14, "density_g_per_cm3": 7.66, "volume_Å3_per_atom": 12.58, "magnetic_order": "none", "formation_energy_with_spin_orbit_eV_per_atom": -0.256, "band_gap_with_spin_orbit_eV": 0.0, "states_at_fermi_level_with_spin_orbit_per_eV_per_atom": 0.06, "dimensions_of_bonding": 3, "is_polar": false, "nearest_neighbours_Å": {"Si–Si": 2.4, "Cr–Si": 2.5, "W–Si": 2.59}, "neighbours": {"W": "10 Si (8 at 2.59 and 2 at 2.62 Å) and 4 W at 3.14 Å", "Cr": "10 Si (2 at 2.50 and 8 at 2.53 Å)", "Si1": "5 Si (1 at 2.40 and 4 at 2.57 Å), 4 Cr at 2.53 Å and 1 W at 2.62 Å", "Si2": "1 Cr at 2.50 Å, 5 Si (4 at 2.57 and 1 at 2.64 Å) and 4 W at 2.59 Å"}, "shortest_distances_of_other_pairs_Å": {"Cr–Cr": 3.14}, "lowest_mixture_of_other_formulas": [{"formula": "CrSi2", "space_group": "I4/mmm", "share_of_atoms": 0.5, "formation_energy_eV_per_atom": -0.267, "structure_is_from": "the Materials Project"}, {"formula": "WSi2", "space_group": "I4/mmm", "share_of_atoms": 0.5, "formation_energy_eV_per_atom": -0.312, "structure_is_from": "the Materials Project"}], "energy_above_that_mixture_meV_per_atom": 21}, "structure": {"cell": {"a": 3.144, "c": 7.637}, "sites": [["W", "1a", 0, 0, 0], ["Cr", "1d", 0.5, 0.5, 0.5], ["Si", "2g", 0, 0, 0.3426], ["Si", "2h", 0.5, 0.5, 0.173]], "relaxed_in": "r²SCAN", "before_relaxation": {"source": "a calculated one from the Open Quantum Materials Database", "space_group": "P4/mmm", "cell": {"a": 3.162, "c": 7.697}, "sites": [["W", "1a", 0, 0, 0], ["Cr", "1d", 0.5, 0.5, 0.5], ["Si", "2g", 0, 0, 0.3424], ["Si", "2h", 0.5, 0.5, 0.1733]]}}, "notes_on_the_results": {"notes": ["The CrSi₂ in the mixture lies 21 meV per atom below a measured form, which is in space group P6_422 (COD 1532201).", "The relaxed crystal is itself among the listed phases, one built by analogy with a form of WMoSi₄.", "No lower state came from starting with parallel or opposed spins.", "Its electrons could fill whole bands, but these overlap the next by at least 1.36 eV."]}, "run_times": {"relaxation_and_ground_state": ["The learned potential PET-OMat, first guess at the structure, which DFT may not use (6 atoms): 9 s on 4 vCPUs (Intel Xeon).", "Our DFT code, r²SCAN single point, 15 runs: from 4 s (6 atoms, 486 k-points, light settings) to 17 s (12 atoms, 256 k-points, spin-polarised, light settings) on 4 vCPUs (AMD EPYC), summing to 2.4 min.", "Our DFT code, r²SCAN single point, 2 runs (spin-polarised, light settings): 9 s (12 atoms, 256 k-points) and 13 s (24 atoms, 96 k-points) on 16 vCPUs (AMD EPYC).", "Our DFT code, r²SCAN relaxation (6 atoms, 486 k-points, 5 steps): 12 s on 4 vCPUs (AMD EPYC).", "Our DFT code, r²SCAN single point with band energies (6 atoms, 588 k-points, bands at 270 k-points): 8 s on 4 vCPUs (AMD EPYC).", "Our DFT code, r²SCAN single point with density of states (6 atoms, 324 k-points, 2,592-point k-mesh for the density of states): 7 s on 4 vCPUs (AMD EPYC).", "Our DFT code, r²SCAN+SOC single point with density of states (6 atoms, 324 k-points, 2,592-point k-mesh for the density of states): 10 s on 16 vCPUs (AMD EPYC).", "Together these used 21 vCPU-minutes."]}}